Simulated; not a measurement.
{"formula": "Mg8Ag2Al", "space_group": "Imm2", "property": "electric field gradients and quadrupole couplings", "method": {"name": "r²SCAN", "program": "dft", "known_error": "In our tests on 74 crystals, 83 quadrupole couplings of various elements lay typically 10% from the measured ones, and within 25% four times in five, though small ones can be far off."}, "notes": ["The gradients are for atoms at rest. Vzz is the tensor's principal value of largest size. A coupling is the size of eQVzz/h, for the isotope's tabulated quadrupole moment Q (Stone, IAEA, INDC(NDS)-0833, 2021). A site's number counts its element's sites in the structure's order."], "caution": "Some of these results are doubtful; see the notes after them.", "values": {"sites": {"Mg1": {"Vzz_1e21_V_per_m2": 0.61, "asymmetry": 0.14, "isotope": "25Mg", "quadrupole_coupling_size_MHz": 2.94, "highest_NQR_line_MHz": 0.877}, "Mg2": {"Vzz_1e21_V_per_m2": 0.55, "asymmetry": 0.41, "isotope": "25Mg", "quadrupole_coupling_size_MHz": 2.65, "highest_NQR_line_MHz": 0.772}, "Mg3": {"Vzz_1e21_V_per_m2": 0.1, "asymmetry": 0.95, "isotope": "25Mg", "quadrupole_coupling_size_MHz": 0.479, "highest_NQR_line_MHz": 0.128}, "Mg4": {"Vzz_1e21_V_per_m2": 1.37, "asymmetry": 0.31, "isotope": "25Mg", "quadrupole_coupling_size_MHz": 6.58, "highest_NQR_line_MHz": 1.94}, "Mg5": {"Vzz_1e21_V_per_m2": 1.34, "asymmetry": 0.62, "isotope": "25Mg", "quadrupole_coupling_size_MHz": 6.43, "highest_NQR_line_MHz": 1.81}, "Ag": {"Vzz_1e21_V_per_m2": 2.63, "asymmetry": 0.44}, "Al": {"Vzz_1e21_V_per_m2": -0.51, "asymmetry": 0.29, "Vzz_axis": "along a", "isotope": "27Al", "quadrupole_coupling_size_MHz": 1.81, "highest_NQR_line_MHz": 0.534}}}, "structure": {"cell": {"a": 4.679, "b": 14.099, "c": 6.856}, "sites": [["Mg", "2a", 0, 0, 0], ["Mg", "2b", 0, 0.5, 0.1994], ["Mg", "4d", 0, 0.1626, 0.6738], ["Mg", "4d", 0, 0.2031, 0.1394], ["Mg", "4d", 0, 0.3843, 0.8362], ["Ag", "4d", 0, 0.3417, 0.4351], ["Al", "2a", 0, 0, 0.4171]], "relaxed_in": "r²SCAN", "starting_structure": "a calculated one from the Alexandria database"}, "ground_state": {"method": "r²SCAN", "program": "dft", "energy_above_hull_meV_per_atom": 44, "magnetic_order": "none"}, "notes_on_the_results": {"notes": ["By Löwdin's projections, Al's p orbital along the axis of Vzz holds 1.31 electrons, and the two across it 1.30 each on average. These counts move charge from anions to cations, so they compare only between sites with like neighbours, and to about 0.03 electron. In our tests an imbalance of under 0.2 electron followed the gradient poorly.", "At Mg1, Mg2, Mg3, Mg4, Mg5 and Ag, a coarser mesh of k-points may change the gradient by up to a quarter, or by 0.04 × 10²¹ V/m² where it is small.", "Where the asymmetry is near 1, Vzz's sign and axis say little."]}, "run_times": {"this_property": ["r²SCAN single point with electric field gradients, 2 runs (11 atoms): 13 s (432 k-points) and 21 s (960 k-points) on 16 vCPUs (AMD EPYC).", "r²SCAN single point (11 atoms, 432 k-points): 17 s on 16 vCPUs (AMD EPYC).", "Together these used 14 vCPU-minutes."]}}